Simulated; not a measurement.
{"formula": "Ba2Sn", "space_group": "Pnma", "property": "point defect", "of": {"defect": "Sb on Sn's site"}, "method": {"name": "HSE06 supercell at one k-point, with the atoms held where r²SCAN left them after a search in PBEsol, and corrected for its size", "program": "VASP 6.6.1, with our DFT code for the band gap and the permittivities, and pydefect 0.10.1 for the correction"}, "notes": ["Only the nearest neighbours are listed, so longer bonds may be left out.", "A shallow level's depth isn't the hybrid's own, since the model takes its mass and permittivity from the study in r²SCAN."], "caution": "Some of these results are doubtful; see the notes after them.", "structure": {"cell": {"a": 8.816, "b": 5.672, "c": 10.656}, "sites": [["Ba", "4c", 0.0202, 0.25, 0.178], ["Ba", "4c", 0.1533, 0.25, 0.5795], ["Sn", "4c", 0.2491, 0.25, 0.8975]], "relaxed_in": "r²SCAN", "starting_structure": "a calculated one from the Materials Project"}, "values": {"host_band_gap_eV": 0.36, "stable_charges": [1, 0], "further_charges_may_be_stable": true, "transition_levels": [{"charges": "+1/0", "above_valence_band_eV": 0.36, "below_conduction_band_eV": 0.0, "kind": "shallow donor"}]}, "ground_state": {"method": "r²SCAN", "program": "our DFT code", "energy_above_hull_meV_per_atom": 0, "magnetic_order": "none"}, "notes_on_the_results": {"notes": ["Charges from +1 to −1 were calculated, in a supercell of 48 atoms whose images lie 13.8 Å apart. There, at one mean-value k-point, away from Γ, VASP relaxed ten defect structures with PBEsol, and then, with r²SCAN, the best at each charge that the defect held. A relaxation stops, often at its first step in the second functional, once it is predicted to gain under 4 meV more in the first or 8 meV in the second, and that gain is counted. One that runs out of steps may have up to 50 meV left. The size correction (after Kumagai and Oba) uses a static permittivity of 23 to 30 by axis, from our DFT code's perturbation theory with r²SCAN. That functional gives this crystal a direct gap of only 0.25 eV, so the permittivity is a rough one, from a coarse k-mesh that avoids the points of high symmetry.", "VASP then ran HSE06 on two of the defect's structures and on the perfect cell, with the atoms held. Those are the states that were stable in r²SCAN or might become so, and the hybrid hasn't tested any other charge. The valence-band top is the perfect cell's highest level, moved by r²SCAN's step from its k-point to the true top, and the gap of 0.4 eV is HSE06's by our DFT code. These values leave out spin–orbit coupling, which hardly changes the ground state's gap.", "As the Fermi level rises through the gap, the defect's charge goes from +1 to 0. (+1/0) is shallow: no deeper state of its electron was found, and a hydrogen-like model with a calculated band mass of 0.27 free-electron masses binds it by under 0.01 eV. No negative state was found to be stable in the gap.", "Counting from the valence-band top, the study from r²SCAN's energies, in the same gap, has (+1/0) shallow, under 0.01 eV from the conduction-band bottom by a hydrogen-like model.", "At a charge of +1, it has 9 Ba at 3.50 to 4.23 Å, where Sn had 9 Ba at 3.49 to 4.20 Å.", "In HSE06 some of the charge is in a band at a charge of 0, so that state is left out.", "At a charge of −1 the extra electrons spread widely from each of the search's usual starting structures that settled in PBEsol, whose conduction band lies too low. So four distorted starting structures were relaxed again at a k-point where that band lies 0.12 eV higher. None gave a settled structure with those electrons localised in the gap. A DX centre isn't ruled out.", "These further numbers aren't settled. A state at a charge of 0 isn't counted, since some of the charge is in a band. If it is counted, then by HSE06's own states, at +1 and 0, (+1/0) lies 0.23 eV inside the conduction band. The energy of so spread an electron depends on the cell. At its one k-point, the perfect crystal's lowest empty level lies 0.38 eV above the conduction-band bottom, and the electron gains up to 0.06 eV by exchange with itself.", "The remaining notes are on the crystal's structure and ground state.", "In r²SCAN, a gap as narrow as this crystal's is often half the real one, or less."], "on_the_method": {"known_error": "Twenty donors' levels were 0.13 eV from measured ones on average, but the eight deeper than 0.1 eV were 0.3 off and the worst 1.2."}}, "run_times": {"this_property": ["Our DFT code, r²SCAN single point, 2 runs (12 atoms): 11 s (24 k-points) and 22 s (90 k-points) on 4 vCPUs (AMD EPYC).", "Our DFT code, HSE06 single point with band energies, 2 runs (12 atoms, 45 k-points): 2.4 min (bands at 3 k-points) and 3.1 min (bands at 7 k-points) on 32 vCPUs (AMD EPYC).", "Our DFT code, r²SCAN single point with band energies (12 atoms, 54 k-points, bands at 4 k-points): 16 s on 4 vCPUs (AMD EPYC).", "Our DFT code, r²SCAN DFPT permittivity and Born charges with their ground state (12 atoms, 16 k-points): 3.3 min on 16 vCPUs (AMD EPYC).", "Our DFT code, r²SCAN DFPT Γ-point phonons with their ground state (12 atoms, 16 k-points): 5.2 min on 16 vCPUs (AMD EPYC).", "pydefect, finite-size charge corrections, 10 runs: 2 to 3 s each on 4 vCPUs (Intel Xeon), summing to 21 s.", "Its runs, timed or not, include those on the perfect crystal, and the semilocal search for the defect's structures."]}}